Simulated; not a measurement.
{"formula": "GdSiBr", "space_group": "P-3m1", "property": "band gap", "method": {"name": "HSE06, without phonons or spin–orbit coupling", "program": "dft", "known_error": "In our tests HSE06 left no gap in two magnets that are measured to have one of about 1 eV or more."}, "notes": ["The calculation keeps the crystal's symmetry, so it could miss a gap that needs orbitals or charges to order, or atoms to pair.", "The remaining notes are on the crystal's structure and ground state.", "Without a U, r²SCAN+rVV10 can turn an insulating oxide or halide with moments into a metal."], "caution": "The crystal's structure or ground state is in some doubt; see the notes after the results.", "structure": {"cell": {"a": 4.032, "c": 10.615}, "sites": [["Gd", "2c", 0, 0, 0.1822], ["Si", "2d", "1/3", "2/3", 0.0094], ["Br", "2d", "1/3", "2/3", 0.6455]], "relaxed_in": "r²SCAN+rVV10", "starting_structure": "a calculated one from the Alexandria database"}, "values": {"band_gap_eV": 0.0}, "ground_state": {"method": "r²SCAN+rVV10", "program": "dft", "energy_above_hull_meV_per_atom": 0, "band_gap_eV": 0.0, "magnetic_order": "antiferromagnetic"}, "notes_on_the_results": {"notes": ["The remaining notes are on the crystal's structure and ground state.", "r²SCAN+rVV10 can choose the wrong magnetic order in a metal."]}, "run_times": {"this_property": ["HSE06 single point with band energies, 2 runs (6 atoms, 144 k-points, bands at 6 k-points, spin-polarised): 61 to 74 s each on 16 vCPUs (Intel Xeon).", "PBEsol+U single point, 2 runs (6 atoms, 36 k-points, spin-polarised): 8 to 9 s each on 4 vCPUs (Intel Xeon).", "PBEsol+U search for the lowest filling of the orbitals (6 atoms, 36 k-points, spin-polarised, light settings): 7 s on 4 vCPUs (Intel Xeon).", "Together these used 38 vCPU-minutes."]}}